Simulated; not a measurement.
{"material": "amorphous Si₈₁B₁₉ oxynitride with 7% N", "family": "silicate glasses and oxynitrides", "design": {"base": "Si", "second": "B", "second_percent": 19, "third": null, "third_percent": 0, "fourth": null, "fourth_percent": 0, "nitrogen": 7}, "nominal_atomic_percent": {"B": 6.69, "N": 4.54, "O": 60.26, "Si": 28.52}, "method": "One cell of this glass, which learned potentials quenched from the melt and DFT then relaxed. One cell's values scatter about the glass's. Springs kept the hot anions from pairing. So fast a quench leaves more disorder than a real glass has, and the composition may really crystallise or unmix. VASP then calculated the cells in r²SCAN+rVV10 at one k-point, without spin. A cell counts as relaxed if no force is over 0.15 eV/Å. A learned potential proposes how the ions follow a strain or a field, and directions in which it slides are pinned. That can leave one cell's modulus a fifth too high. The moduli are Voigt's averages, an upper bound. Neighbours are counted within 1.32 times the cation's usual distance to its three nearest anions, and their means are over the cations. The mean bond length averages each kind of bond's median. The formation energy is from the elements' crystals and molecules, whose runs had their own cutoff and k-meshes, with no correction. The electrons' responses are plain r²SCAN's. The spectrum is of independent electrons on a finer mesh, with the empty bands raised by HSE06's shift. Tauc's line is fitted where α is 30,000 to 200,000 per cm, and no gap is given where it ends well below the cells' lowest transitions. The index is at 633 nm, from ε∞ in a finite field, with that spectrum's dispersion.", "check_against_measurements": {"summary": "Against measurements on dense films and bulk glasses of oxides and oxynitrides, this method's mean error, and its root-mean-square error in a change, were: density 1% low and 5% (45 cases); Young's modulus 18% low and 21% (29 cases); index 1% high and 3% (34 cases); dielectric constant κ 3% low and 37% (76 cases); Tauc gap 13% low and 23% (31 cases, and 1 with no value). Over amorphous materials of all sorts, they were 1% high and 2% for 50 bond lengths, and 1% high and 13% for 53 coordination numbers. No formation energy or thermal conductivity was compared.", "properties": {"density": {"bar": "met", "least_change_taken_as_resolved": "12%"}, "Young's modulus": {"bar": "missed, with an error in a change of 21% (23% among films), against a bar of 11% and 64% for predicting no change", "least_change_taken_as_resolved": "26%"}, "refractive index": {"bar": "missed, with an error in a change of 4.1% among films, against a bar of 3.5% and 19% for predicting no change", "least_change_taken_as_resolved": "7%"}, "dielectric constant κ": {"bar": "missed, with an error in a change of 37% (45% among films), against a bar of 15% and 90% for predicting no change", "least_change_taken_as_resolved": "57%"}, "Tauc gap": {"bar": "missed, with an error in a change of 23%, against a bar of 9% and 39% for predicting no change", "least_change_taken_as_resolved": "26%"}, "mean bond length": {"bar": "missed, with an error in a change of 2.7% among films, against a bar of 2% and 22% for predicting no change", "least_change_taken_as_resolved": "4%"}, "mean coordination number": {"bar": "missed, with an error in a change of 13% (15% among films), against a bar of 10% and 69% for predicting no change", "least_change_taken_as_resolved": "17%"}}}, "caution": "Some of these results are doubtful; see the notes after them.", "atoms_in_the_cell": {"B": 6, "N": 4, "O": 59, "Si": 28}, "density_g_per_cm3": 2.201, "youngs_modulus_gpa": 62.168, "mean_coordination": 3.824, "mean_bond_length_angstrom": 1.595, "formation_energy_ev_per_atom": -2.757, "static_dielectric_constant": 3.992, "refractive_index": 1.491, "tauc_gap_ev": 7.083, "bulk_modulus_gpa": 38.754, "shear_modulus_gpa": 25.217, "electronic_dielectric_constant": 2.197, "hse06_gap_between_levels_at_gamma_ev": 4.746, "failures": [], "structure_from_the_learned_potential": {"cubic_cell_side_angstrom": 11.17, "positions_angstrom": {"B": [[8.375, 6.624, 4.199], [0.316, 9.301, 3.973], [6.844, 10.897, 9.311], [10.854, 4.955, 6.855], [10.698, 5.223, 9.267], [2.522, 10.102, 0.175]], "N": [[6.632, 9.801, 8.405], [9.195, 8.074, 7.968], [9.625, 5.967, 9.899], [2.27, 0.378, 0.373]], "O": [[2.298, 1.811, 2.728], [8.052, 2.31, 2.296], [1.335, 7.065, 1.886], [8.285, 6.624, 0.724], [4.125, 1.185, 4.402], [2.419, 3.21, 4.901], [9.391, 10.7, 1.023], [5.046, 2.38, 6.468], [2.55, 9.615, 10.041], [1.908, 0.667, 8.935], [6.672, 1.549, 4.401], [4.855, 7.218, 5.526], [0.58, 2.449, 0.79], [7.523, 5.532, 4.076], [8.489, 4.019, 0.367], [7.474, 9.0, 1.325], [5.168, 8.88, 10.546], [1.704, 0.644, 5.104], [0.214, 0.441, 2.357], [5.64, 3.379, 8.876], [2.378, 2.895, 10.179], [9.228, 2.243, 7.53], [0.536, 4.72, 5.851], [7.079, 7.283, 9.579], [9.014, 0.369, 3.583], [1.58, 8.968, 3.641], [7.306, 10.78, 10.599], [10.494, 5.418, 1.389], [6.174, 6.829, 2.237], [1.756, 4.808, 0.698], [9.149, 8.826, 10.308], [7.091, 6.586, 6.957], [3.631, 7.556, 3.14], [0.007, 4.164, 10.008], [8.53, 7.478, 3.16], [10.935, 0.453, 6.826], [2.629, 5.907, 4.975], [5.652, 10.971, 6.062], [9.055, 6.956, 5.348], [9.543, 4.633, 6.711], [6.648, 1.027, 8.91], [6.371, 4.216, 1.985], [6.446, 2.417, 0.074], [8.923, 2.695, 4.896], [4.364, 1.307, 10.024], [1.018, 4.778, 3.261], [0.094, 9.686, 5.263], [1.917, 10.06, 7.176], [0.271, 9.463, 9.023], [8.184, 0.104, 6.518], [7.193, 3.685, 6.69], [7.425, 8.926, 5.965], [0.087, 5.489, 8.05], [10.464, 9.362, 3.061], [4.84, 5.263, 3.803], [2.639, 9.254, 1.237], [9.367, 10.933, 8.728], [4.981, 5.057, 7.024], [4.973, 7.584, 8.103]], "Si": [[3.975, 6.535, 4.355], [1.706, 10.226, 8.788], [7.331, 3.211, 1.165], [1.173, 3.594, 10.978], [5.404, 1.242, 5.36], [6.917, 10.248, 6.761], [5.699, 3.628, 7.272], [8.278, 9.853, 0.253], [1.674, 4.633, 4.736], [9.278, 5.416, 0.34], [10.002, 10.818, 2.523], [9.436, 0.666, 7.36], [5.775, 2.067, 9.809], [1.356, 1.231, 1.559], [8.157, 1.736, 3.811], [2.337, 8.215, 2.422], [2.616, 1.717, 4.304], [0.874, 5.534, 1.847], [7.572, 7.505, 1.859], [2.762, 1.318, 10.162], [9.869, 9.407, 8.839], [8.652, 7.298, 9.441], [8.707, 3.302, 6.401], [8.241, 7.657, 6.559], [6.236, 5.413, 3.036], [0.942, 10.796, 6.083], [5.837, 8.402, 9.246], [5.455, 6.611, 6.917]]}}, "structure_relaxed_by_dft": {"cubic_cell_side_angstrom": 11.178, "positions_angstrom": {"B": [[8.375, 6.637, 4.207], [0.325, 9.292, 3.973], [6.844, 10.911, 9.312], [10.858, 4.976, 6.856], [10.695, 5.237, 9.276], [2.546, 10.108, 0.179]], "N": [[6.638, 9.82, 8.402], [9.204, 8.087, 7.976], [9.62, 5.979, 9.91], [2.28, 0.378, 0.368]], "O": [[2.279, 1.809, 2.731], [8.072, 2.284, 2.295], [1.357, 7.079, 1.872], [8.27, 6.62, 0.732], [4.117, 1.198, 4.409], [2.39, 3.213, 4.902], [9.376, 10.68, 1.039], [5.056, 2.384, 6.474], [2.543, 9.611, 10.053], [1.932, 0.658, 8.932], [6.68, 1.552, 4.406], [4.889, 7.217, 5.518], [0.57, 2.435, 0.78], [7.526, 5.539, 4.093], [8.52, 4.013, 0.386], [7.441, 8.991, 1.308], [5.168, 8.929, 10.541], [1.694, 0.643, 5.112], [0.215, 0.407, 2.337], [5.654, 3.391, 8.884], [2.365, 2.892, 10.181], [9.251, 2.249, 7.531], [0.534, 4.762, 5.85], [7.074, 7.302, 9.583], [9.027, 0.352, 3.597], [1.592, 8.967, 3.637], [7.32, 10.796, 10.596], [10.5, 5.462, 1.39], [6.162, 6.817, 2.251], [1.747, 4.796, 0.705], [9.142, 8.834, 10.316], [7.11, 6.594, 6.962], [3.645, 7.553, 3.149], [11.174, 4.18, 10.025], [8.502, 7.498, 3.166], [10.936, 0.422, 6.841], [2.648, 5.906, 4.985], [5.655, 10.981, 6.054], [9.071, 6.969, 5.349], [9.548, 4.641, 6.704], [6.657, 1.038, 8.913], [6.406, 4.2, 2.006], [6.469, 2.421, 0.07], [8.937, 2.692, 4.897], [4.374, 1.32, 10.032], [1.015, 4.809, 3.265], [0.103, 9.681, 5.263], [1.92, 10.047, 7.181], [0.261, 9.496, 9.039], [8.188, 0.108, 6.527], [7.204, 3.682, 6.697], [7.43, 8.933, 5.965], [0.072, 5.502, 8.059], [10.473, 9.348, 3.064], [4.842, 5.246, 3.809], [2.677, 9.272, 1.251], [9.36, 10.951, 8.746], [4.999, 5.066, 7.028], [4.983, 7.604, 8.096]], "Si": [[3.991, 6.531, 4.36], [1.713, 10.223, 8.794], [7.358, 3.198, 1.17], [1.16, 3.591, 10.981], [5.404, 1.247, 5.358], [6.918, 10.257, 6.76], [5.709, 3.633, 7.278], [8.259, 9.853, 0.255], [1.668, 4.649, 4.74], [9.281, 5.428, 0.344], [10.008, 10.804, 2.529], [9.441, 0.667, 7.374], [5.788, 2.076, 9.816], [1.352, 1.221, 1.553], [8.171, 1.724, 3.818], [2.361, 8.223, 2.419], [2.602, 1.721, 4.306], [0.877, 5.552, 1.843], [7.551, 7.506, 1.858], [2.77, 1.321, 10.165], [9.867, 9.424, 8.849], [8.643, 7.306, 9.441], [8.719, 3.306, 6.402], [8.258, 7.67, 6.564], [6.243, 5.4, 3.048], [0.945, 10.791, 6.09], [5.83, 8.429, 9.25], [5.475, 6.62, 6.923]]}}, "notes_on_the_results": {"known_limit": "Over the 6 cells of amorphous Si₈₁B₁₉ oxynitride with 7% N, 5 of the 40 B atoms have only two neighbours. The learned potential's fast quench often leaves such atoms, so boron's coordination here, and the properties that depend on it, needn't be a real glass's."}, "run_times": ["melt and quench on the learned potential PET-MAD-S 1.6 (with VASP's single points, to correct its pressure), 6 runs (97 to 102 atoms): 5,660 to 6,515 s each on 4 vCPUs (AMD EPYC).", "r²SCAN+rVV10 relaxation in VASP, 6 runs (97 to 102 atoms): 215 to 400 s each on 16 vCPUs (AMD EPYC, Intel Xeon).", "r²SCAN response to a field in VASP, 4 runs (97 to 102 atoms): 1,132 to 2,613 s each on 16 vCPUs (AMD EPYC, Intel Xeon).", "r²SCAN response to a field in VASP (again, by damped steps, as the Born charges had missed their sum rule), 2 runs (97 to 102 atoms): 902 to 3,112 s each on 16 vCPUs (AMD EPYC, Intel Xeon).", "r²SCAN+rVV10 force constants in VASP, 4 runs (97 to 102 atoms): 406 to 681 s each on 16 vCPUs (AMD EPYC, Intel Xeon).", "r²SCAN+rVV10 elastic constants in VASP, 6 runs (97 to 102 atoms): 675 to 1,366 s each on 16 vCPUs (AMD EPYC, Intel Xeon).", "HSE06 levels in VASP, 4 runs (97 to 102 atoms): 130 to 234 s each on 16 vCPUs (AMD EPYC, Intel Xeon).", "r²SCAN optical spectrum in VASP, 4 runs (97 to 102 atoms): 518 to 785 s each on 16 vCPUs (AMD EPYC, Intel Xeon)."]}